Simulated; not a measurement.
{"material": "amorphous SiO₂/largely crystalline HfO₂ with an oxide layer of Th, at 10.9×10¹⁴ cations/cm²", "family": "thinner and thicker dipole layers between amorphous silica and largely crystalline hafnia", "design": {"dopant": "Th", "codopant": null, "share": 50, "cations": 12}, "added_cations_1e14_per_cm2": {"Th": 10.88}, "method": "Learned potentials made this structure. NEP89 quenched the two films, and PET-MAD relaxed them, and then, with every mass set to 25 u, melted the middle of the stack at 5000 K, held it at 3200 K for 4.5 ps, cooled it to 1400 K in 9 ps and then to 100 K, and relaxed it. r²SCAN at 500 eV (PAW, Γ point, dipole correction) then relaxed it for up to 12 steps, towards 0.12 eV/Å. Atoms tagged 0 stayed where the potentials put them, and those tagged 2 moved as one body. The undoped stacks' and crystalline oxides' values were calculated beforehand in the DFT code, with the same PAW files. A threshold shift is the vacuum step of a blank, which is the same stack with a layer of HfO₂, less this stack's. The blank's layer has as many cations as this one. What HSE06 adds to the blank is taken from a blank with eight. No cell was tested for whether bonds still join the silica to the hafnia.", "check_against_measurements": "At this dose the method failed its check. With La, Al and Y, mean shifts from the blank were 0.37 V off, where predicting no shift gives 0.29, though the three came out in the measured order. From the stack with no layer, which wasn't the check's zero, they were 0.20 V off. The measured values were interpolated or scaled from other doses, and the other elements and quantities are unchecked at this one. No measured shift was compared for Th.", "limits": "There is no silicon channel, gate metal or fixed charge, and the layer was put at the interface by hand. The potentials have no explicit long-range electrostatics. PET-MAD's energies favour large dipoles more than r²SCAN's do, so it probably exaggerates differences between layers. The slab's free faces can set its gap. The melt's height is fixed by an assumed volume for each oxide, which the added thickness mostly repeats.", "note": "This is one small glass. Its step scatters from glass to glass by 0.6 to 1.2 V, depending on the layer, so only the mean of many is a prediction. A state's shares are as the DFT code divides it among the atoms, and another division would give other shares.", "zero_of_the_shifts": "The blank only adds HfO₂ to HfO₂, which should shift nothing, yet its vacuum step lies 0.41 ± 0.05 V from that of the stack with no layer, for an unknown cause. So the zero of these shifts is unsure by about that much, and those from the blank were mostly more negative than the measured ones.", "threshold_shift_of_all_cells_V": {"mean": -0.515, "standard_error": 0.069, "cells": 127, "mean_from_the_stack_with_no_layer": -0.105}, "r2SCAN": {"vacuum_step_hafnia_less_silica_eV": 0.246, "slab_gap_eV": 3.102, "highest_filled_state_shares": {"O": 0.94, "Si": 0.01, "Hf": 0.02, "Th": 0.03}, "lowest_empty_state_shares": {"O": 0.55, "Si": 0.44, "Hf": 0.0, "Th": 0.01}, "threshold_shift_V": -2.091, "largest_force_left_eV_per_angstrom": 0.117, "dopants": {"Th": {"effective_coordination_number": 5.85, "oxygen_bond_angstrom": 2.355, "share_of_its_oxygens_on_Si": 0.39, "share_of_its_oxygens_on_Hf": 0.45}}, "Si_O_Si_bridges": 39, "oxygens_on_one_Si": 17, "O_O_bonds": 0}, "structure_from_the_learned_potentials": {"cell_angstrom": [10.5, 10.5, 31.0], "elements": "O O Si O O O O Si Si O O Si O O O Si O O Si Si Si O O Si O O O Si O O Si Si O O O O O Si Si O O O Si Si O O Si O O Si O O O O O O O O O Si O Si Si O O O O Si Si O O Si O Hf O Hf O Hf Hf O O Hf Hf O O O O Hf O O O O O O O Hf O Hf O Hf O Hf O O Hf O O Hf O O O Hf O Hf O O O O O Hf O O O Hf O O O O Hf Hf O Hf Hf Hf O O O Hf O O O O O Hf O O Th O O Th O O Th Th O O Th Th Th Th O Th O O O Th O O Th O O O O O O O Th O O O", "tags": "011101000101001110010010000011001100010010101110111010100001101011110111112211121121222211222112111112122111222222221111121112121221121222211222111111111111111111111111111111111111", "positions_angstrom": [[2.293, 9.936, 7.026], [6.983, 10.437, 10.377], [4.422, 7.292, 14.82], [3.177, 5.058, 10.884], [10.026, 10.475, 7.231], [8.958, 8.726, 9.715], [7.614, 9.796, 5.922], [3.198, 8.731, 6.432], [0.568, 2.601, 8.499], [2.084, 0.555, 11.239], [9.346, 1.275, 5.134], [0.019, 8.448, 10.032], [1.461, 1.271, 8.507], [9.196, 4.045, 5.266], [4.29, 1.466, 12.386], [6.466, 6.303, 9.567], [5.504, 6.736, 16.001], [6.15, 9.936, 8.078], [1.002, 10.329, 7.925], [7.372, 4.496, 11.777], [3.392, 6.002, 7.308], [3.493, 7.612, 7.584], [8.357, 5.749, 11.973], [0.441, 7.893, 5.631], [5.853, 1.203, 6.116], [0.282, 7.858, 7.273], [1.754, 5.787, 7.374], [6.083, 5.442, 6.573], [6.616, 7.742, 10.15], [4.443, 0.315, 9.94], [0.398, 6.431, 8.083], [9.341, 2.633, 6.055], [4.333, 5.929, 13.927], [3.505, 2.668, 10.209], [2.081, 8.043, 5.359], [0.166, 2.857, 6.957], [4.703, 9.292, 5.95], [3.012, 4.112, 9.607], [6.062, 10.117, 6.461], [10.09, 9.16, 5.05], [3.047, 10.466, 16.217], [6.029, 2.026, 8.577], [6.192, 2.654, 16.89], [9.2, 10.286, 5.826], [8.087, 8.72, 12.182], [1.51, 3.819, 9.047], [0.739, 0.019, 11.974], [9.614, 5.577, 7.488], [9.896, 0.89, 11.504], [3.562, 1.218, 10.977], [9.869, 2.616, 9.591], [6.267, 6.156, 8.016], [4.7, 8.61, 13.94], [4.55, 5.86, 6.106], [0.99, 9.402, 9.224], [10.116, 6.56, 5.119], [7.469, 5.895, 5.8], [5.995, 3.833, 6.577], [8.076, 2.392, 7.035], [5.902, 0.505, 9.274], [5.075, 1.519, 16.633], [9.087, 5.544, 5.911], [9.571, 2.482, 11.19], [3.85, 4.76, 8.278], [0.392, 8.88, 11.578], [0.148, 2.636, 14.929], [6.476, 4.975, 10.383], [0.178, 3.877, 13.853], [6.465, 2.39, 7.059], [8.057, 3.066, 11.355], [0.336, 6.867, 9.649], [7.662, 8.987, 10.683], [5.436, 2.053, 20.788], [8.294, 0.669, 21.822], [4.608, 0.561, 23.94], [8.1, 1.822, 25.519], [9.834, 9.84, 22.271], [1.114, 5.971, 21.844], [2.661, 3.073, 19.767], [6.346, 2.974, 25.948], [2.794, 9.896, 22.275], [5.988, 8.258, 20.111], [9.846, 4.408, 24.417], [9.974, 1.908, 22.19], [4.607, 5.81, 23.935], [9.853, 0.532, 25.894], [1.097, 0.566, 23.936], [4.602, 7.07, 25.517], [2.862, 1.868, 21.522], [4.421, 9.773, 20.299], [9.856, 8.223, 25.946], [8.103, 8.538, 24.133], [4.605, 8.537, 24.128], [7.966, 7.848, 20.46], [8.36, 10.414, 16.747], [4.601, 1.823, 25.52], [1.064, 7.264, 20.154], [4.396, 5.835, 21.783], [3.126, 8.76, 18.335], [4.479, 10.336, 17.934], [1.549, 6.538, 17.484], [1.098, 1.823, 25.518], [8.352, 5.947, 16.967], [1.097, 3.29, 24.127], [1.099, 7.074, 25.513], [8.151, 2.308, 20.563], [4.22, 4.546, 20.002], [9.89, 3.422, 20.765], [6.357, 0.532, 25.891], [4.6, 3.284, 24.125], [2.85, 5.781, 25.879], [9.853, 9.66, 24.42], [8.096, 5.816, 23.936], [2.849, 4.404, 24.414], [8.098, 3.289, 24.129], [1.092, 5.814, 23.933], [3.119, 7.458, 15.79], [9.915, 4.654, 22.348], [2.783, 7.196, 22.101], [9.898, 8.577, 20.444], [2.794, 4.656, 22.316], [2.85, 8.22, 25.945], [1.102, 9.843, 20.279], [4.562, 0.649, 21.8], [4.149, 7.099, 20.057], [6.351, 5.781, 25.892], [9.848, 7.149, 21.976], [6.35, 8.222, 25.95], [2.703, 8.568, 20.574], [6.356, 9.656, 24.422], [8.108, 0.565, 23.938], [1.138, 0.774, 21.749], [7.978, 6.265, 21.855], [6.349, 4.407, 24.419], [5.506, 9.45, 16.354], [9.848, 2.974, 25.946], [2.85, 0.531, 25.887], [8.102, 7.07, 25.521], [2.849, 2.972, 25.944], [6.325, 4.671, 22.102], [8.847, 10.359, 20.03], [1.102, 8.54, 24.123], [9.847, 5.782, 25.889], [2.853, 9.656, 24.42], [10.15, 8.661, 15.122], [9.78, 8.129, 18.337], [3.91, 6.13, 17.848], [8.446, 5.085, 20.25], [6.095, 6.995, 18.54], [5.125, 0.258, 14.456], [2.579, 3.97, 17.869], [6.057, 7.16, 21.884], [7.368, 8.294, 16.985], [3.722, 4.081, 12.944], [6.326, 4.284, 12.976], [9.694, 3.494, 18.545], [7.164, 5.112, 15.255], [9.204, 1.275, 18.358], [9.389, 7.278, 13.36], [10.182, 5.774, 18.32], [1.657, 4.521, 13.752], [9.391, 0.504, 14.831], [5.622, 4.159, 17.302], [0.782, 2.025, 20.011], [9.546, 5.008, 14.278], [1.419, 8.787, 16.715], [3.62, 2.622, 14.702], [7.731, 7.257, 14.673], [2.31, 2.157, 16.379], [3.284, 1.503, 18.608], [7.267, 0.327, 14.183], [1.056, 4.624, 20.237], [0.439, 0.632, 16.819], [6.339, 9.667, 18.684], [6.448, 10.212, 22.168], [7.044, 2.187, 18.19], [6.447, 3.721, 19.859], [0.773, 0.064, 13.555], [10.428, 3.294, 12.301], [7.2, 2.876, 15.646]]}, "structure_after_r2SCAN": {"cell_angstrom": [10.5, 10.5, 31.0], "elements": "O O Si O O O O Si Si O O Si O O O Si O O Si Si Si O O Si O O O Si O O Si Si O O O O O Si Si O O O Si Si O O Si O O Si O O O O O O O O O Si O Si Si O O O O Si Si O O Si O Hf O Hf O Hf Hf O O Hf Hf O O O O Hf O O O O O O O Hf O Hf O Hf O Hf O O Hf O O Hf O O O Hf O Hf O O O O O Hf O O O Hf O O O O Hf Hf O Hf Hf Hf O O O Hf O O O O O Hf O O Th O O Th O O Th Th O O Th Th Th Th O Th O O O Th O O Th O O O O O O O Th O O O", "tags": "011101000101001110010010000011001100010010101110111010100001101011110111112211121121222211222112111112122111222222221111121112121221121222211222111111111111111111111111111111111111", "positions_angstrom": [[2.293, 9.936, 7.026], [6.938, 10.464, 10.362], [4.325, 7.325, 14.514], [3.061, 5.112, 10.825], [10.026, 10.475, 7.231], [8.944, 8.77, 9.679], [7.614, 9.796, 5.922], [3.198, 8.731, 6.432], [0.568, 2.601, 8.499], [2.012, 0.587, 11.16], [9.346, 1.275, 5.134], [-0.006, 8.47, 10.029], [1.461, 1.271, 8.507], [9.196, 4.045, 5.266], [4.224, 1.502, 12.243], [6.49, 6.287, 9.58], [5.242, 6.706, 15.798], [6.15, 9.936, 8.078], [1.002, 10.329, 7.925], [7.329, 4.493, 11.662], [3.392, 6.002, 7.308], [3.493, 7.612, 7.584], [8.281, 5.783, 11.676], [0.441, 7.893, 5.631], [5.853, 1.203, 6.116], [0.282, 7.858, 7.273], [1.754, 5.787, 7.374], [6.083, 5.442, 6.573], [6.608, 7.752, 10.114], [4.372, 0.318, 9.838], [0.398, 6.431, 8.083], [9.341, 2.633, 6.055], [4.26, 5.972, 13.615], [3.453, 2.695, 10.125], [2.081, 8.043, 5.359], [0.166, 2.857, 6.957], [4.703, 9.292, 5.95], [2.957, 4.149, 9.574], [6.062, 10.117, 6.461], [10.09, 9.16, 5.05], [2.982, 10.687, 15.862], [6.029, 2.026, 8.577], [6.346, 2.547, 16.677], [9.2, 10.286, 5.826], [8.074, 8.804, 12.132], [1.453, 3.853, 9.016], [0.747, 0.03, 12.024], [9.614, 5.577, 7.488], [9.878, 0.945, 11.65], [3.486, 1.232, 10.857], [9.851, 2.521, 9.556], [6.267, 6.156, 8.016], [4.716, 8.609, 13.633], [4.55, 5.86, 6.106], [0.986, 9.387, 9.203], [10.116, 6.56, 5.119], [7.469, 5.895, 5.8], [5.995, 3.833, 6.577], [8.076, 2.392, 7.035], [5.866, 0.511, 9.258], [5.231, 1.44, 16.386], [9.087, 5.544, 5.911], [9.577, 2.502, 11.158], [3.85, 4.76, 8.278], [0.362, 8.922, 11.565], [-0.075, 2.626, 14.682], [6.333, 4.908, 10.32], [0.145, 3.903, 13.7], [6.465, 2.39, 7.059], [8.057, 3.055, 11.325], [0.309, 6.886, 9.638], [7.629, 9.012, 10.64], [5.09, 2.262, 20.378], [8.068, 0.846, 21.524], [4.377, 0.737, 23.631], [7.869, 1.999, 25.21], [9.626, 10.014, 21.981], [0.897, 6.146, 21.544], [2.491, 3.246, 19.456], [6.115, 3.15, 25.639], [2.571, 10.072, 21.954], [5.766, 8.468, 19.895], [9.615, 4.584, 24.108], [9.78, 2.072, 21.896], [4.376, 5.987, 23.626], [9.622, 0.708, 25.584], [0.865, 0.742, 23.626], [4.371, 7.246, 25.207], [2.614, 2.045, 21.212], [4.166, 9.991, 19.948], [9.624, 8.4, 25.637], [7.872, 8.715, 23.824], [4.373, 8.714, 23.818], [7.708, 8.131, 20.353], [8.267, 10.502, 16.488], [4.369, 1.999, 25.21], [0.856, 7.436, 19.848], [4.178, 6.005, 21.473], [2.963, 8.888, 17.957], [4.374, 10.465, 17.682], [1.346, 6.86, 17.138], [0.866, 2.0, 25.209], [8.204, 6.013, 16.753], [0.866, 3.466, 23.817], [0.868, 7.25, 25.204], [7.868, 2.563, 20.46], [4.008, 4.762, 19.621], [9.663, 3.585, 20.496], [6.125, 0.709, 25.582], [4.368, 3.461, 23.815], [2.618, 5.957, 25.569], [9.621, 9.836, 24.11], [7.864, 5.992, 23.627], [2.617, 4.58, 24.105], [7.866, 3.465, 23.819], [0.86, 5.99, 23.624], [2.933, 7.607, 15.319], [9.693, 4.832, 22.051], [2.55, 7.38, 21.808], [9.659, 8.732, 20.166], [2.584, 4.827, 22.005], [2.619, 8.397, 25.635], [0.863, 10.014, 19.941], [4.321, 0.851, 21.471], [3.92, 7.314, 19.783], [6.119, 5.957, 25.583], [9.642, 7.312, 21.677], [6.119, 8.399, 25.64], [2.461, 8.745, 20.277], [6.124, 9.832, 24.113], [7.877, 0.742, 23.628], [0.905, 0.932, 21.436], [7.748, 6.455, 21.568], [6.117, 4.584, 24.11], [5.29, 9.395, 16.145], [9.616, 3.151, 25.637], [2.619, 0.708, 25.577], [7.87, 7.247, 25.211], [2.618, 3.148, 25.635], [6.08, 4.85, 21.766], [8.661, 10.569, 19.749], [0.871, 8.716, 23.813], [9.615, 5.958, 25.579], [2.622, 9.832, 24.11], [9.878, 8.732, 14.9], [9.327, 8.144, 18.178], [3.606, 6.442, 17.595], [8.227, 5.298, 19.956], [5.93, 7.161, 18.349], [4.927, 0.266, 14.269], [2.254, 4.165, 17.552], [5.795, 7.331, 21.637], [7.236, 8.375, 16.809], [3.738, 4.037, 12.816], [6.328, 4.257, 12.896], [9.464, 3.648, 18.294], [6.991, 5.092, 15.156], [9.221, 1.393, 18.076], [9.277, 7.278, 13.273], [10.051, 5.897, 18.048], [1.693, 4.336, 13.851], [9.077, 0.623, 14.542], [5.719, 4.059, 16.951], [0.576, 2.19, 19.705], [9.55, 5.063, 14.067], [1.352, 9.039, 16.192], [3.764, 2.686, 14.571], [7.53, 7.165, 14.456], [2.154, 2.362, 16.074], [3.111, 1.722, 18.21], [7.063, 0.426, 13.858], [0.851, 4.788, 19.955], [0.404, 0.753, 16.58], [6.186, 9.813, 18.441], [6.194, 10.401, 21.83], [7.017, 2.171, 18.088], [6.276, 3.9, 19.538], [0.887, 0.041, 13.594], [10.505, 3.432, 12.099], [7.487, 2.769, 15.537]]}, "run_times": ["melt and quench of 2 cells with the learned potential PET-MAD, 64 runs (180 atoms): 2,198 to 5,347 s each on 4 vCPUs (AMD EPYC, Intel Xeon).", "r²SCAN relaxation, 127 runs (180 atoms): 214 to 1,680 s each on 16 vCPUs (AMD EPYC, Intel Xeon).", "HSE06 single point, 4 runs (180 atoms): 546 to 1,137 s each on 16 vCPUs (AMD EPYC, Intel Xeon)."]}